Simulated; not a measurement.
{"formula": "Na4Ni5(PO4)2(P2O7)2", "space_group": "P2_1/c", "property": "band gap", "method": {"name": "HSE06, without phonons or spin–orbit coupling", "program": "dft", "known_error": "In our tests on 44 magnetic insulators of 3d metals, HSE06 missed the measured gap, mostly an edge of absorption, by 0.7 eV on average, and was usually too wide."}, "notes": ["Excitations within a partly filled d shell can absorb light far below this gap.", "Coordinates of k are in the reciprocal axes of the conventional cell.", "The remaining notes are on the crystal's structure and ground state.", "r²SCAN+U can choose the wrong magnetic order, or give one to a crystal that really has none."], "caution": "The crystal's structure or ground state is in some doubt; see the notes after the results.", "structure": {"cell": {"a": 12.529, "b": 6.59, "c": 10.564, "beta": 103.81}, "sites": [["Na", "4e", 0.1583, 0.0905, 0.5437], ["Na", "4e", 0.3512, 0.5189, 0.8624], ["Ni", "2a", 0, 0, 0], ["Ni", "4e", 0.1331, 0.7395, 0.2821], ["Ni", "4e", 0.3325, 0.5095, 0.3036], ["P", "4e", 0.0851, 0.2359, 0.2739], ["P", "4e", 0.2557, 0.6125, 0.567], ["P", "4e", 0.4177, 0.2029, 0.0907], ["O", "4e", 0.001, 0.2133, 0.1392], ["O", "4e", 0.0062, 0.2298, 0.8662], ["O", "4e", 0.1555, 0.048, 0.3195], ["O", "4e", 0.1596, 0.0809, 0.766], ["O", "4e", 0.167, 0.0453, 0.0471], ["O", "4e", 0.2421, 0.7251, 0.1655], ["O", "4e", 0.2692, 0.7046, 0.4383], ["O", "4e", 0.3558, 0.1275, 0.6395], ["O", "4e", 0.3704, 0.509, 0.6356], ["O", "4e", 0.3908, 0.2013, 0.9421], ["O", "4e", 0.4615, 0.6995, 0.3443]], "relaxed_in": "r²SCAN+U (U = 2.4 eV on Ni)", "starting_structure": "a calculated one from the Materials Project"}, "values": {"band_gap_eV": 5.19, "gap_type": "direct", "valence_top_at": "Γ", "conduction_bottom_at": "Γ", "least_direct_gap_eV": 5.19, "sizes_of_the_largest_moments_within_atomic_spheres_μB": {"Ni": 1.74}}, "ground_state": {"method": "r²SCAN+U", "program": "dft", "energy_above_hull_meV_per_atom": 0, "band_gap_eV": 3.93, "magnetic_order": "ferrimagnetic", "kind_of_order_is_decided_in_this_method": false}, "notes_on_the_results": {"notes": ["Both edges belong to the majority spin.", "The conduction bands are as low at the zone-boundary point k = (0.5, 0, 0), to within 0.01 eV.", "The remaining notes are on the crystal's structure and ground state.", "The magnetic order is undecided, since the lowest states are too close to rank with confidence.", "The gap depends on the order: in r²SCAN+U and on the same k-points, another state, with opposed spins and no net moment, has a gap that is 0.10 eV wider."]}, "run_times": {"this_property": ["HSE06 single point with band energies (74 atoms, 9 k-points, bands at 2 k-points, spin-polarised): 4.8 min on 32 vCPUs (Intel Xeon)."]}}